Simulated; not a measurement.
{"formula": "C8H12Ag2FeN4O2S2", "space_group": "P2_1/c", "property": "refractive index and optical absorption", "method": {"name": "r²SCAN+rVV10 by independent particles, moved to HSE06's gap, without excitons, local fields, phonons or spin–orbit coupling", "program": "dft"}, "notes": ["Local fields would lower the index and the absorption most for light polarised perpendicular to its layers. In our tests on four layered semiconductors, that index less the one within the layers was 0.2 to 0.6 too high, so a large birefringence may be half the real one, and a small one many times too small or of the wrong sign.", "The onsets share the error of HSE06's gap. In our tests on eight compounds of Cr, Fe, Co or Ni without moments, HSE06's gap was always wider than the measured one, by 0.5 to 2.3 eV, about as much as it lay above plain r²SCAN's.", "Coordinates of k are in the reciprocal axes of the conventional cell.", "The remaining notes are on the crystal's structure and ground state.", "r²SCAN+rVV10 puts Cu's and Ag's filled d levels too high, so such a compound's gap is typically 0.6 to 1.1 eV too narrow, and can close."], "caution": "Some of these results are doubtful; see the notes after them.", "values": {"refractive_index_at_long_wavelengths": 1.84, "electronic_permittivity": 3.38, "refractive_index_at_589_nm": 1.9, "refractive_index_at_589_nm_by_polarisation": {"at 5° from c": 1.76, "along b": 1.94, "nearly perpendicular to the bc plane": 1.98}, "birefringence_at_long_wavelengths": 0.186, "birefringence_at_589_nm": 0.214, "abbe_number": 18, "onset_of_direct_absorption_at_1_per_μm_eV": 3.27, "onset_above_band_gap_eV": 0.11, "onset_of_direct_absorption_at_10_per_μm_eV": 3.56, "direct_absorption_at_589_nm_per_μm": 0, "efficiency_of_an_ideal_solar_cell_0.5_μm_thick_by_direct_absorption_percent": 2.4}, "structure": {"cell": {"a": 8.083, "b": 13.814, "c": 7.215, "beta": 117.41}, "sites": [["Ag", "4e", 0.4624, 0.228, 0.8435], ["Fe", "2a", 0, 0, 0], ["C", "4e", 0.0739, 0.6681, 0.0693], ["C", "4e", 0.2717, 0.1639, 0.2265], ["C", "4e", 0.3198, 0.5222, 0.1221], ["C", "4e", 0.3348, 0.6259, 0.5719], ["O", "4e", 0.0124, 0.5495, 0.7673], ["N", "4e", 0.1657, 0.102, 0.1438], ["N", "4e", 0.2078, 0.5762, 0.5364], ["H", "4e", 0.0266, 0.2194, 0.5386], ["H", "4e", 0.0092, 0.6148, 0.1265], ["H", "4e", 0.1835, 0.7073, 0.1987], ["H", "4e", 0.2346, 0.0168, 0.6786], ["H", "4e", 0.3758, 0.0259, 0.5452], ["H", "4e", 0.4331, 0.5608, 0.249], ["S", "4e", 0.1767, 0.6085, 0.9296]], "relaxed_in": "r²SCAN+rVV10", "starting_structure": "a measured one from the Crystallography Open Database"}, "ground_state": {"method": "r²SCAN+rVV10", "program": "dft", "energy_above_hull_meV_per_atom": 355, "magnetic_order": "none"}, "notes_on_the_results": {"notes": ["The shift to HSE06's gap, of 1.40 eV, is probably set by d or f levels. It would then be false for the other transitions, and this spectrum far from the real one.", "Every transition is moved up by 1.40 eV, which makes the least direct gap 3.21 eV, as in HSE06. The band gap in HSE06 is 3.16 eV, and without phonons nothing is absorbed between the two.", "The transition across r²SCAN+rVV10's least direct gap, at the zone-boundary point k = (0.5, 0, 0), is weak: its Kane energy 2|p|²/m is 0.30 eV, as a mean over polarisations. The first transition at that point whose mean Kane energy is 1 eV or more lies 1.74 eV higher.", "Some polarisation reaches 1 per μm at 3.22 eV, and at 3.46 eV all of them do, a spread of 0.24 eV. The first polarisation lies along b and the last at 4° from c, 90° apart.", "Up to 10 eV, the mean ε₂, smoothed by 0.1 eV, has peaks of 1.1 at 3.7 eV, 2.5 at 4.7 eV, 2.4 at 6.4 eV and 2.7 at 7.6 eV.", "Sunlight (AM1.5G) offers 1.2 mA/cm² above the band gap of 3.16 eV, of which a film 500 nm thick on a mirror, with no reflection at its front, absorbs 0.9 by direct transitions. With only the radiative loss of a perfect absorber with that gap, a film's efficiency would be 2.4%.", "If this gap lies between the filled and the empty d levels of Fe, HSE06 may overstate it, since in pyrite it sets such levels over 1 eV farther apart than GW does (Zhang and Jiang, 2021, Front. Chem. 9, 747972). The onsets would then be too high, and the index too low.", "The remaining notes are on the crystal's structure and ground state.", "Its volume ends 13% smaller than in the measured structure from which it began. The calculation leaves out thermal and zero-point expansion.", "An atom of Fe has a shortest bond of 1.89 Å, against 2.10 in the starting structure. So it may have ended in a lower spin state than the real crystal's, and then the structure, moments and gap aren't the real one's."], "on_the_method": {"known_error": "In our test on pyrite, in which so large a shift was set by d levels, this method put the edge of absorption over 1 eV too high."}}, "run_times": {"this_property": ["HSE06 single point with band energies (62 atoms, 12 k-points, bands at 7 k-points): 38 s on 32 vCPUs (AMD EPYC).", "r²SCAN+rVV10 single point with independent-particle optics (62 atoms, 24 k-points, 12-point k-mesh for the optics, 315 bands, k·p interpolation between the k-points): 98 s on 16 vCPUs (Intel Xeon).", "r²SCAN+rVV10 single point with independent-particle optics (62 atoms, 24 k-points, 1 k-point for the optics, 93 empty bands): 45 s on 16 vCPUs (AMD EPYC).", "Together these used 58 vCPU-minutes."]}}